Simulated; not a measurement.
{"formula": "Ag2CdSnTe3S", "space_group": "Cm", "property": "Seebeck coefficient against doping and temperature", "of": {"carriers": "holes"}, "method": {"name": "Boltzmann equation at a constant relaxation time, on HSE06's bands with spin–orbit coupling, as our own script fitted them to its levels and r²SCAN's", "program": "The DFT code and BoltzTraP2 26.3.1", "known_error": "In our tests on 16 doped crystals with gaps under 1 eV in r²SCAN, it missed 66 measured coefficients by 20 μV/K in the median, and nine in ten by under 70."}, "notes": ["BoltzTraP2 interpolated the bands from 332 k-points that symmetry leaves distinct, and misses further points near the edges by about 3 meV.", "The undoped values hang on the gap, and the coefficient above all on the assumption that electrons and holes have the same relaxation time. At 300 and 600 K they hold only for a perfect crystal, since a real one's defects can outnumber so few carriers. At 300 K the coefficient can be tens of μV/K off, since the sums count no state over 18 kT from the Fermi level.", "Each mass is that of one parabolic band with as many holes and the same conductivity or Seebeck coefficient. Those are of the holes alone, and count the undoped crystal's own among them.", "The values without an axis are for grains of all orientations side by side. In so low a symmetry the axes are the conductivity's principal ones, which are found anew at each doping and temperature.", "While one sign of carrier conducts, the coefficient depends on how the relaxation time changes with energy, and not on its length. The second set of values has scattering in proportion to the density of states, which in doped crystals missed measurements by more, nearly always falling short, and sometimes had the wrong sign.", "Doping only moves the Fermi level in the static crystal's bands, which is crude at 10²¹ per cm³. Phonon drag and polarons are left out, and whether the crystal can be so doped or so heated isn't calculated.", "The remaining notes are on the crystal's structure and ground state.", "The ground state's two gaps alone don't show whether spin–orbit coupling has inverted the bands.", "r²SCAN+rVV10 puts Cu's and Ag's filled d levels too high, so such a compound's gap is typically 0.6 to 1.1 eV too narrow, and can close."], "caution": "Some of these results are doubtful; see the notes after them.", "values": {"net_doping_per_cm3": [1e+18, 1e+19, 1e+20, 1e+21], "seebeck_coefficient_microvolt_per_K": {"300 K": [386, 208, 96, 55], "600 K": [532, 348, 191, 92], "900 K": [106, 426, 261, 119]}, "seebeck_coefficient_with_scattering_by_density_of_states_microvolt_per_K": {"300 K": [297, 117, 29, 18], "600 K": [346, 224, 74, 32], "900 K": [-324, 164, 129, 48]}, "seebeck_coefficient_by_axis_microvolt_per_K": {"best conducting": {"300 K": [381, 202, 91, 60], "600 K": [530, 342, 188, 94], "900 K": [288, 430, 260, 117]}, "second": {"300 K": [411, 231, 106, 37], "600 K": [540, 359, 189, 73], "900 K": [-12, 411, 249, 104]}, "third": {"300 K": [376, 204, 111, 56], "600 K": [529, 371, 221, 107], "900 K": [-206, 425, 297, 149]}}, "conductivity_over_relaxation_time_1e18_per_ohm_m_s": {"300 K": [0.076, 0.69, 5.1, 36], "600 K": [0.055, 0.53, 4.6, 35], "900 K": [0.11, 0.44, 4.1, 32]}, "conductivity_over_relaxation_time_by_axis_1e18_per_ohm_m_s": {"best conducting": {"300 K": [0.17, 1.5, 11, 75], "600 K": [0.12, 1.1, 9.4, 71], "900 K": [0.17, 0.91, 8.3, 66]}, "second": {"300 K": [0.041, 0.4, 3.6, 21], "600 K": [0.035, 0.35, 3.2, 20], "900 K": [0.085, 0.29, 2.7, 18]}, "third": {"300 K": [0.019, 0.16, 1.2, 13], "600 K": [0.014, 0.14, 1.3, 12], "900 K": [0.065, 0.14, 1.3, 12]}}, "undoped_seebeck_coefficient_microvolt_per_K": {"300 K": -469, "600 K": -278, "900 K": -193}, "undoped_seebeck_coefficient_with_scattering_by_density_of_states_microvolt_per_K": {"300 K": -907, "600 K": -481, "900 K": -320}, "undoped_seebeck_coefficient_by_axis_microvolt_per_K": {"best conducting": {"300 K": -113, "600 K": -76, "900 K": -35}, "second": {"300 K": -670, "600 K": -362, "900 K": -258}, "third": {"300 K": -876, "600 K": -493, "900 K": -356}}, "undoped_conductivity_over_relaxation_time_1e18_per_ohm_m_s": {"300 K": 1.4e-05, "600 K": 0.01, "900 K": 0.13}, "undoped_conductivity_over_relaxation_time_by_axis_1e18_per_ohm_m_s": {"best conducting": {"300 K": 1.9e-05, "600 K": 0.013, "900 K": 0.16}, "second": {"300 K": 1.2e-05, "600 K": 0.0093, "900 K": 0.11}, "third": {"300 K": 1.1e-05, "600 K": 0.0085, "900 K": 0.11}}, "undoped_carriers_of_each_sign_per_cm3": {"300 K": 47000000000000.0, "600 K": 4.1e+16, "900 K": 6.3e+17}, "fermi_level_below_the_valence_band_top_eV": {"300 K": [-0.05, 0.02, 0.13, 0.33], "600 K": [-0.18, -0.05, 0.09, 0.31], "900 K": [-0.32, -0.16, 0.03, 0.29]}, "conductivity_mass_in_electron_masses": {"300 K": [0.37, 0.41, 0.55, 0.78], "600 K": [0.52, 0.53, 0.61, 0.81], "900 K": [0.64, 0.65, 0.69, 0.87]}, "seebeck_mass_in_electron_masses": {"300 K": [0.43, 0.48, 0.74, 1.9], "600 K": [0.72, 0.75, 0.96, 1.6], "900 K": [1.0, 1.0, 1.2, 1.5]}, "highest_power_factor_over_relaxation_time_1e10_W_per_m_K2_s": {"300 K": 11, "600 K": 30, "900 K": 47}, "doping_at_that_power_factor_per_cm3": {"300 K": 9e+20, "600 K": 8e+20, "900 K": 7e+20}, "seebeck_coefficient_at_that_power_factor_microvolt_per_K": {"300 K": 59, "600 K": 104, "900 K": 137}, "with_a_coefficient_of_at_least_100_microvolt_per_K": {"highest_power_factor_over_relaxation_time_1e10_W_per_m_K2_s": {"300 K": 4.7}, "doping_at_that_power_factor_per_cm3": {"300 K": 9e+19}, "seebeck_coefficient_at_that_power_factor_microvolt_per_K": {"300 K": 100}}, "gap_of_these_bands_eV": 0.57}, "structure": {"cell": {"a": 8.717, "b": 8.92, "c": 7.634, "beta": 124.19}, "sites": [["Ag", "4b", 0, 0.2223, 0], ["Cd", "2a", 0.4851, 0, 0.4593], ["Sn", "2a", 0.0106, 0, 0.4704], ["Te", "2a", 0.6248, 0, 0.2001], ["Te", "4b", 0.1201, 0.2478, 0.7316], ["S", "2a", 0.1262, 0, 0.2415]], "relaxed_in": "r²SCAN+rVV10", "starting_structure": "a calculated one from the Open Quantum Materials Database"}, "ground_state": {"method": "r²SCAN+rVV10", "program": "dft", "energy_above_hull_meV_per_atom": 53, "magnetic_order": "none"}, "notes_on_the_results": {"notes": ["The bands are r²SCAN's, corrected by a fit to HSE06's own levels at 38 k-points. Near the edges the fit misses a point that is left out of it by about 3 meV, on average.", "The bands have a gap of 0.57 eV, against a gap of 0.18 eV in r²SCAN with spin–orbit coupling. HSE06 was made self-consistent on a thin k-mesh, which can widen a narrow gap by about 0.05 eV.", "Within 0.3 eV of their top, the valence bands have maxima at a point near k = (0, 0.06, 0) (one valley, with one spin) and at the zone-boundary point k = (1, 0, −0.5) (one valley, 0.21 eV lower). Here k is in the reciprocal axes of the conventional cell. Valleys with a barrier of under 15 meV between them count as one. Where the coupling parts the spins, a valley that is named for a point may lie beside it.", "The undoped crystal's own electrons and holes change the coefficient by 10 μV/K or more up to 10¹⁹ per cm³ at 900 K, and the second set's often at heavier doping and lower temperature too. Those values hang on the gap, and on giving electrons and holes the same relaxation time.", "The highest power factor is sought among the dopings of 10¹⁷ to 10²¹ per cm³ that give the coefficient the carriers' own sign, and leave the Fermi level within 0.5 eV of the gap. At 300 K its coefficient is under 100 μV/K in size, so the carriers' own conduction of heat would leave a poor thermoelectric."]}, "run_times": {"this_property": ["r²SCAN single point, 2 runs (8 atoms): 11 s (36 k-points) and 27 s (144 k-points) on 4 vCPUs (AMD EPYC).", "r²SCAN single point with band energies (8 atoms, 100 k-points, bands at 146 k-points): 21 s on 16 vCPUs (AMD EPYC).", "r²SCAN single point with band energies, 3 runs (8 atoms, 100 k-points): from 24 s (bands at 13 k-points) to 29 s (bands at 30 k-points) on 4 vCPUs (AMD EPYC), summing to 78 s.", "r²SCAN+SOC single point with band energies, 8 runs (8 atoms, 75 k-points): from 24 s (bands at 8 k-points) to 61 s (bands at 73 k-points) on 16 vCPUs (AMD EPYC), summing to 6.2 min.", "Gaussian-process model of a hybrid's correction to the bands, 3 runs: 2 to 3 s each on 4 vCPUs (AMD EPYC), summing to 7 s.", "HSE06+SOC single point with band energies, 2 runs (8 atoms, 16 k-points, light settings): 3.9 min (bands at 12 k-points) and 4.4 min (bands at 18 k-points) on 16 vCPUs (AMD EPYC).", "BoltzTraP2, band interpolation and Boltzmann transport (8 atoms, 8 bands, 332 irreducible k-points): 17 s on 4 vCPUs (AMD EPYC).", "BoltzTraP2, band interpolation and search for valleys (8 atoms, 8 bands, 332 irreducible k-points): 15 s on 4 vCPUs (AMD EPYC).", "Together these used 4.1 vCPU-hours."]}}